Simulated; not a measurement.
{"formula": "Pt7Zn", "space_group": "Fm-3m", "property": "electric field gradients and quadrupole couplings", "method": {"name": "r²SCAN", "program": "dft", "known_error": "These runs use's own PAW data, which differ from the ground state's."}, "notes": ["The gradients are for atoms at rest. Vzz is the tensor's principal value of largest size. A site's number counts its element's sites in the structure's order.", "Spin–orbit coupling is left out, which can move the gradients at and beside Pt. In our tests it moved some heavy elements' by next to nothing, and Bi's in Bi₂Se₃ by over half."], "values": {"sites": {"Pt1": {"Vzz_1e21_V_per_m2": 0.0}, "Pt2": {"Vzz_1e21_V_per_m2": 4.48, "asymmetry": 0.65, "Vzz_axis": "along ⟨110⟩ (towards a neighbouring Zn)"}, "Zn": {"Vzz_1e21_V_per_m2": 0.0}}}, "structure": {"cell": {"a": 7.836}, "sites": [["Pt", "4a", 0, 0, 0], ["Pt", "24d", 0, 0.25, 0.25], ["Zn", "4b", 0.5, 0.5, 0.5]], "relaxed_in": "r²SCAN", "starting_structure": "a calculated one from the Open Quantum Materials Database"}, "ground_state": {"method": "r²SCAN", "program": "dft", "energy_above_hull_meV_per_atom": 0, "magnetic_order": "none"}, "notes_on_the_results": {"notes": ["By Löwdin's projections in the DFT code, Pt2's d orbitals hold 9.01 electrons, and dxy + dx²−y² − (dxz + dyz)/2 − dz² is −0.11, with z along the axis of Vzz. These counts move charge from anions to cations, so they compare only between sites with like neighbours, and to about 0.03 electron. A positive imbalance makes Vzz more positive, but uneven p orbitals, which aren't counted, often outweigh it.", "The gradient at Pt2 is what is left of large parts that cancel.", "We haven't compared a gradient at Pt2 with measurement, so the known error doesn't cover it."]}, "run_times": {"this_property": ["r²SCAN single point with electric field gradients (8 atoms, 15×15×15 k-mesh): 50 s on 4 vCPUs (Intel Xeon).", "r²SCAN single point with electric field gradients on a coarser k-mesh as a check (8 atoms, 12×12×12 k-mesh): 14 s on 4 vCPUs (Intel Xeon).", "r²SCAN single point (8 atoms, 9×9×9 k-mesh): 11 s on 4 vCPUs (AMD EPYC).", "Together these used 5.0 vCPU-minutes."]}}